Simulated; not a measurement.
{"film": "amorphous In–Sn oxide (In:Sn = 1:1)", "defect": "an oxygen vacancy", "series": "Oxygen vacancies in amorphous In–Sn oxide (In:Sn = 1:1), from site to site", "method": "Plane-wave PAW DFT in our DFT code, at the one k-point (¼, ¼, ¼) and at the film's own fixed lattice. r²SCAN found the structures, with the middle of a smooth cutoff at 330 eV in the searches and then at 540 eV. HSE06, DD-PBE0 and HISS are single points at those structures, at 510 eV. DD-PBE0 has 1/ε∞ = 0.252 of exact exchange, by the film's calculated ε∞, and HISS is a double range-separated hybrid. An even number of electrons was relaxed without spin, and then tested for a lower magnetic state in r²SCAN, but in the hybrids only at saddles with a narrow gap. \"HSE06, relaxed\" is no single point, but has each structure converged again in HSE06. At each charge DFT relaxed starting structures about the site, and for a full shell that stayed there a learned potential proposed more. The lowest form at the site was taken, which needn't be the lowest in the cell. Where hops were searched, it then settled, step by step, into any lower minimum that it reaches with its electrons kept, either over less than 0.2 eV or, if that minimum is no hop away, by a way no higher than its lowest hop. Values are for the settled form unless they say otherwise. A vacancy lies at that O site of the perfect film which is left over when all O are matched to those by the least movement, so it can move while trapped electrons stay on some of the same metals. An ionised one often settles at another site, and its main level then includes that move. Annealing, which wasn't done, would let an ionised one find lower sites and the glass close up further about it, and so raise its levels. Where no other start held two electrons, some moved metals or an O by 1 to 3 Å to make room for them, and how fast such a form arises is unknown. A formation energy has the Fermi level at the conduction edge, counts O from ½O₂ and H from ½H₂ at rest, and has Kumagai and Oba's correction for a charge's images. A level (q/q′) is the Fermi level at which those charges tie. Levels are counted from the same method's conduction edge in the perfect cell, with its atoms at rest, so a negative one is in the gap and a positive one in the band. That edge is at Γ, from a 2×2×2 mesh. Electrons that spread over more than a quarter of the atoms are the band's, and give no value. Atoms' shares and charges, lengths and harmonic wavenumbers are r²SCAN's. A free energy adds the ideal gas and three modes for each atom that comes or goes, and no other change in the film's vibrations or edges. To see whether the glass itself had relaxed, each full shell's form was undone, with any missing O put back in the best of up to 25 holes. A form one hop away wasn't, and may include such a gain. It's the end of one of the lowest few hops, and others may end lower. A metal counts as bonded to O and to H within 2.65 and 2.45 Å for In and 2.6 and 2.35 Å for Sn. A bond to O is broken or made if it passes that by 0.15 Å on both sides. Coordinates are in Å from the O, the vacant site, the H or the middle of two H.", "film's_making": "The film is modelled by 6 cubic and periodic cells of 154 atoms, with no surface and no hydrogen of their own. They're fully oxidised (In at +3, Sn at +4), so no cation dopes them, and they have no carriers. A learned potential cooled each from a melt, at 30 K/ps from 1,900 to 700 K, at no pressure. Its cations began mixed at random, and cells so small can't show whether they would separate. 1 more of this film's cells was dropped for beginning to crystallise. r²SCAN relaxed the cells to zero pressure, though a cube keeps a shear stress, mostly of 1 to 2 GPa, and aged them: it put a vacancy (neutral, and +2) or a proton at each O, or a hydride beside each metal atom, relaxed, undid that and relaxed again, and kept forms that were over 0.04 eV lower with no O–O or metal–metal bond. A wider search can still find lower ones. A sputtered or ALD film isn't made so, and its structure may differ.", "known_errors": "A random sample of defects was repeated, across some tens of amorphous oxides of In or Sn with various other cations. At the same structures, 34 r²SCAN levels differed in VASP by 0.03 eV, and 70 formation energies by 0.05 (root mean squares; 2 and 4% of the gap). From each method's conduction edge, 136 levels lay on average 0.53 eV higher in r²SCAN than in the RPA with G₀W₀'s edge, and 0.38 higher in HSE06 (20 and 14% of G₀W₀'s gap). DD-PBE0's and HISS's differed from the RPA's by 2 and 4% of it (root mean squares), though their gaps are 19 and 23% wider. None of those was a one-electron level, or that of a hydroxyl's own search. The following tests are of the same methods in amorphous In–Ga–Zn oxides, and not in this film. At 34 sites r²SCAN's search was repeated with twice the effort and another seed. Of their 60 forms, 49 kept their energy within 0.05 eV. Seven came out lower, by up to 0.4 eV (about 30% of r²SCAN's gap), and four higher, by up to 0.75. Forms in five compositions were relaxed again in cells eight times as large, in r²SCAN at the lower cutoff and with no new search. Some bare vacancies then gave their electrons to the band, and fell by 0.4 to 1.5 eV (30% of r²SCAN's gap or more), so the small cell can hold forms that a film wouldn't. They were all three neutral ones whose filled level lay within 0.3 eV of the conduction edge, three of 13 from there to 0.7, and seven of nine at +1 within 0.6, but none of 13 deeper forms. With electrons kept at the defect, 39 levels moved by 0.05 eV (root mean square; 4% of that gap), and 81 formation energies by 0.06, but 20 others, in which more than five atoms move over 0.5 Å, by 0.18 (15%). Where the ionised vacancy barely stays at its site, how far it settles depends on the search. ", "lab_check": "Nothing that this method gives for defects in this film has been checked against measurements. Against six measured amorphous oxides with Sn or Mg, HSE06's gaps were on average 31% too narrow, and HISS's and DD-PBE0's 12 and 15% off (root mean squares). What follows is of the same method in oxides of In, Ga and Zn alone. We found no measured thermodynamic level or formation energy of this defect in an amorphous film, so those and their trends with composition are unchecked. In crystalline ZnO, each method makes the vacancy deep, with no stable +1 charge, as is observed. Its filled level's depth there was 32% (1.0 eV) less than its absorption peak's energy in HSE06, which misses our bar of 0.8 eV, and 9 to 11% less in DD-PBE0 and HISS. With no bar set, 53 neutral vacancies' filled levels in amorphous InGaZnO₄ were compared with the mean optical depths of states in two sorts of transistor, which were put down to vacancies only by comparison with DFT. On average HSE06's were 17 and 31% too shallow, DD-PBE0's 36 and 13% too deep, and HISS's within 15%. HSE06's gap of amorphous InGaZnO₄ is 21% under measured ones, and DD-PBE0's and HISS's are 8 to 9% over.", "cell": {"atoms": "In28 Sn28 O98", "side_Å": 12.67, "film's_density_g/cm³": 6.7}, "site": "cell 1, site 136 (InSn2), an O that was chosen at random, apart from its cell's others", "that_O_in_the_perfect_film": {"its_metals_(and_how_many_O_each_has)": "Sn at 2.09 Å (6 O), Sn at 2.09 Å (6 O), In at 2.11 Å (6 O)", "Bader_charge_e": -1.3, "electron's_potential_energy_over_the_mean_at_O_eV": -0.28, "atoms_within_3.5_Å_xyz": "O 0.00 0.00 0.00; Sn 0.69 -1.36 -1.42; Sn 1.45 -0.14 1.50; In -1.97 0.12 0.74; O 2.20 -1.42 0.01; O 0.59 1.68 2.05; O -2.51 -0.08 -1.47; O 0.63 -1.78 2.26; In -0.29 2.97 0.29; O 1.48 0.10 -2.62; O -0.24 -2.99 -0.65; O -2.20 2.20 0.10; O -2.67 -1.97 0.45; O 3.02 1.14 1.22; O -0.41 2.76 -2.04; O -1.93 1.03 2.69"}, "cell's_gap_eV": {"r²SCAN": 1.35, "HSE06": 2.33, "DD-PBE0": 3.04, "HISS": 3.32, "HSE06, relaxed": 2.41}, "calculated_static_permittivity_in_the_correction": 15.3, "charges": [{"charge": "+2", "starting_structures": "27, of which 14 went to another place or bonding", "has_settled_at_another_O_site": {"its_metals_(and_how_many_O_each_has)": "Sn at 2.09 Å (6 O), Sn at 2.15 Å (6 O), Sn at 2.22 Å (6 O), In at 2.36 Å (6 O)", "Bader_charge_e": -1.31, "electron's_potential_energy_over_the_mean_at_O_eV": 0.05}, "from_the_chosen_site_Å": 2.72, "film's_change": {"furthest_move": "O by 2.54 Å", "move_over_0.5_Å": "1 O", "bonds_broken": "1 In–O and 2 Sn–O", "bonds_made": "1 In–O and 2 Sn–O"}, "atoms_within_3.5_Å_xyz": "O 2.00 -0.32 -0.82; Sn -1.29 0.84 1.69; O -2.14 -0.76 0.61; Sn 2.07 0.62 1.03; O -1.29 2.04 0.04; O 0.59 1.32 2.06; O 1.53 -1.38 1.46; Sn 1.24 -2.15 -0.50; O -0.40 -1.70 -1.83; In -0.93 1.36 -2.01; O 1.03 1.86 -1.89; In -2.47 -1.61 -1.36; O -2.78 0.49 -1.95", "formation_energy_eV": {"r²SCAN": 1.64, "HSE06": 1.66, "DD-PBE0": 2.3, "HISS": 2.67, "HSE06, relaxed": 1.75}, "of_which_the_images'_correction_in_r²SCAN_eV": 0.36, "formation_energy_at_the_chosen_site,_before_it_settles_eV": {"r²SCAN": 1.84, "HSE06": 2.12, "DD-PBE0": 2.77, "HISS": 3.58, "HSE06, relaxed": 2.22}}, {"charge": "+1", "starting_structures": "4, of which 4 gave electrons to the conduction band", "no_form": "r²SCAN found none here, and the hybrids weren't tried."}, {"charge": "0", "starting_structures": "34, of which 18 gave electrons to the conduction band", "trapped_electrons": {"of_the_highest_filled_level": "Sn with 4 O has 27% (and gains 1.01 e)"}, "film's_change": {"furthest_move": "O by 1.80 Å", "move_over_0.5_Å": "24 O, 6 Sn and 1 In", "bonds_broken": "7 In–O and 9 Sn–O", "bonds_made": "6 In–O and 11 Sn–O"}, "atoms_within_3.5_Å_xyz": "Sn -0.02 -0.82 -1.27; In -1.84 0.22 1.11; O -0.11 0.96 2.09; O 1.59 1.66 0.16; Sn 1.71 0.18 1.71; O 2.21 -1.19 0.23; In -0.12 2.80 0.12; O -2.48 -0.17 -1.50; O -2.10 2.17 0.12; O 1.49 -0.07 -2.65; O -0.17 -2.95 -0.74; O 1.02 -1.51 2.56; O -2.37 -1.96 0.69; O -0.43 2.43 -2.06; In 1.03 -2.95 1.05", "trapped_electrons'_Kohn–Sham_level_eV": {"r²SCAN": -0.62, "HSE06": -1.18, "DD-PBE0": -1.85, "HISS": -1.75, "HSE06, relaxed": -1.28}, "formation_energy_eV": {"r²SCAN": 3.28, "HSE06": 3.29, "DD-PBE0": 3.32, "HISS": 4.06, "HSE06, relaxed": 3.32}}], "level_(+2/0)_from_the_conduction_edge_eV": {"r²SCAN": 0.82, "HSE06": 0.82, "DD-PBE0": 0.51, "HISS": 0.7, "HSE06, relaxed": 0.79}, "stable_charge_at_the_conduction_edge,_before_any_hop": {"r²SCAN": "+2", "HSE06": "+2", "DD-PBE0": "+2", "HISS": "+2", "HSE06, relaxed": "+2"}, "those_methods_agree_on_it": true, "levels_with_every_charge_at_the_chosen_site_eV": {"(+2/0)": {"r²SCAN": 0.72, "HSE06": 0.59, "DD-PBE0": 0.27, "HISS": 0.24, "HSE06, relaxed": 0.55}}, "notes": ["At charge 0, the film doesn't go back once the defect is undone, but in r²SCAN stays 0.46 eV over where it began.", "At charge +2, a plain relaxation, as the O left it, took the vacancy to another site, and lower than its form at the chosen site settled, so it settled from there instead."], "note_on_the_runs": "A run of rough relaxations has up to four, with the time of all and the steps of the longest.", "run_times": ["rough r²SCAN relaxations of a search, in our DFT code, 45 runs (153 to 154 atoms): 72 to 2,854 s each on 4 vCPUs (AMD EPYC, AMD EPYC 9755, Intel Xeon).", "relaxations with a learned potential, and not DFT, 2 runs (153 atoms): 5 to 6 s each on one shared H100.", "r²SCAN relaxation and single point, in our DFT code, 5 runs (153 to 154 atoms): 182 to 968 s each on 8 vCPUs (AMD EPYC, Intel Xeon).", "single points in HSE06, DD-PBE0, HISS, with the search for lower states, in our DFT code, 3 runs (153 to 154 atoms): 35 to 51 s each on one H100.", "HSE06 relaxation and single point, in our DFT code (153 atoms): 337 s on 16 vCPUs (AMD EPYC).", "single points in HSE06, DD-PBE0, HISS, with the search for lower states, in our DFT code (153 atoms): 991 s on 16 vCPUs (Intel Xeon).", "HSE06 relaxation and single point, in our DFT code, 3 runs (153 to 154 atoms): 22 to 34 s each on one H100.", "the molecule O₂ in each method, in our DFT code (2 atoms): 72 s on one H200.", "r²SCAN force constants by finite differences, in our DFT code (154 atoms): 231 s on 8 vCPUs (Intel Xeon).", "single points in r²SCAN, HSE06, DD-PBE0, HISS, with the search for lower states, in our DFT code (154 atoms): 113 s on one H100.", "single points in HSE06, with the search for lower states, in our DFT code (154 atoms): 34 s on one H100."]}